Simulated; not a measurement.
{"formula": "Ni2Cu2AuZn2", "space_group": "C2/m", "property": "Mössbauer parameters", "of": {"nucleus": "197Au"}, "method": {"name": "r²SCAN", "program": "dft", "known_error": "Those of linear gold(I) were 11 to 38% too small, and those of square-planar gold(III) up to 1.9 mm/s off, most of all where the measured one is near zero."}, "notes": ["Spin–orbit coupling is left out, which can move the gradients at and beside Au. In our tests it moved some heavy elements' by next to nothing, and Bi's in Bi₂Se₃ by over half.", "The line was fitted to shifts from −1.47 to +2.45 mm/s, so one outside that range may be further off."], "values": {"sites": {"Au": {"isomer_shift_mm_per_s": null, "quadrupole_splitting_mm_per_s": -1.02, "Vzz_1e21_V_per_m2": -9.59, "asymmetry": 0.02, "Vzz_axis": "at 37° to its shortest bond (to Ni)"}}}, "structure": {"cell": {"a": 8.114, "b": 3.737, "c": 5.853, "beta": 98.87}, "sites": [["Ni", "4i", 0.2838, 0, 0.8439], ["Cu", "4i", 0.1443, 0, 0.4337], ["Au", "2a", 0, 0, 0], ["Zn", "4i", 0.4183, 0, 0.2843]], "relaxed_in": "r²SCAN", "starting_structure": "a calculated one from the Alexandria database"}, "ground_state": {"method": "r²SCAN", "program": "dft", "energy_above_hull_meV_per_atom": 88, "magnetic_order": "none"}, "notes_on_the_results": {"notes": ["The parameters are for atoms at rest. Velocities are for the γ ray of 77.3 keV. The splitting has the sign of eQVzz, for the ground level's tabulated quadrupole moment Q of +547 mb (Stone, IAEA, INDC(NDS)-0833, 2021).", "At Au the isomer shift comes out as +3.00 mm/s.", "By Löwdin's projections in the DFT code, Au's d orbitals hold 9.72 electrons, and dxy + dx²−y² − (dxz + dyz)/2 − dz² is 0.00, with z along the axis of Vzz. These counts move charge from anions to cations, so they compare only between sites with like neighbours, and to about 0.03 electron. A positive imbalance makes Vzz more positive, but uneven p orbitals, which aren't counted, often outweigh it.", "The isomer shift is against a source in Pt, from the density at the nucleus by a straight line that is fitted to the measured shifts of 12 sites. It misses those by nearly a fifth of their range, so the shift isn't given as a value."]}, "run_times": {"this_property": ["r²SCAN single point with electric field gradients (7 atoms, 4,732 k-points): 40 s on 16 vCPUs (Intel Xeon).", "r²SCAN single point with electric field gradients on a coarser k-mesh as a check (7 atoms, 2,304 k-points): 64 s on 4 vCPUs (Intel Xeon).", "r²SCAN single point (7 atoms, 980 k-points): 96 s on 4 vCPUs (Intel Xeon).", "Together these used 21 vCPU-minutes."]}}